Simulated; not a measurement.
{"formula": "TlMnIO6", "space_group": "P312", "property": "magnetic ground state among collinear orders", "method": {"name": "r²SCAN", "program": "dft", "known_error": "On insulators without a U in our tests, it told rightly whether a magnet has a net moment or is an antiferromagnet in 124 of 135, missed measured ordered moments by 0.4 μB on average, and gave an order to 9 of 22 that really have none. Its competing phases and elements may have used any of our builds. Put on one zero, their energies agreed within 0.13 meV per atom in nine of ten, but about one magnetic run in fifty ended in another state."}, "notes": ["The moments are spins alone, and a site's is that within a sphere whose radius is about 0.4 of its atom's shortest bond.", "The values with spin–orbit coupling rest on a further run, with no atom moved and the spins started along c. All the others leave it out.", "The nearest spins form triangles, whose three spins can't all be opposed. So a non-collinear order, which this search leaves out, may be lower."], "caution": "Some of these results are doubtful; see the notes after them.", "values": {"magnetic_order": "antiferromagnetic", "kind_of_order_is_decided_in_this_method": true, "net_moment_μB_per_formula_unit": 0.0, "site_moments_μB": {"Mn": [2.48, -2.48]}, "with_spin_orbit": {"sizes_of_spin_moments_μB": {"Mn": 2.48}}, "without_it_on_the_same_k_points": {"sizes_of_spin_moments_μB": {"Mn": 2.48}}, "list_of_orders": [{"order": "the ground state's order (spins opposed in 2/3 of the Mn–Mn pairs at 5.04 Å and all at 6.31 Å)", "energy_meV_per_magnetic_atom": -5.4}, {"order": "spins opposed in 2/3 of the Mn–Mn pairs at 5.04 Å and none at 6.31 Å", "energy_meV_per_magnetic_atom": -5.3}, {"order": "spins opposed in none of the Mn–Mn pairs at 5.04 Å and all at 6.31 Å", "energy_meV_per_magnetic_atom": -0.1}, {"order": "parallel spins", "energy_meV_per_magnetic_atom": 0}]}, "structure": {"cell": {"a": 5.035, "c": 6.309}, "sites": [["Tl", "1a", 0, 0, 0], ["Mn", "1d", "1/3", "2/3", 0.5], ["I", "1f", "2/3", "1/3", 0.5], ["O", "6l", 0.3805, 0.0014, 0.6681]], "relaxed_in": "r²SCAN", "starting_structure": "a calculated one, made by putting other elements into a structure from the Materials Project or the Crystallography Open Database and relaxing it with the learned potential PET-OMat"}, "ground_state": {"method": "r²SCAN", "program": "dft", "energy_above_hull_meV_per_atom": 25}, "notes_on_the_results": {"notes": ["By their coarse meshes of k-points, the list's energies can be several meV off.", "Spins are opposed in 2/3 of the Mn–Mn pairs at 5.04 Å and in all at 6.31 Å. The spins form alternating (101) layers, 3.6 Å apart.", "This is the lowest state found from five collinear starts. The list's distances and energies, per Mn, are from rougher runs with fewer k-points, on the structure relaxed from parallel spins. With the two compared states relaxed and with the full k-points, this state lies 5.5 meV per Mn below parallel spins. The list leaves out the state without moments, which lies at +2316.", "Without a U, the gap in r²SCAN of a compound with moments on an open d shell can be several times too narrow."]}}